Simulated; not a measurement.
{"material": "amorphous SiO₂/largely crystalline HfO₂ with an oxide layer of 50% Sc and 50% W", "family": "dipole layers between amorphous silica and largely crystalline hafnia", "design": {"dopant": "W", "codopant": "Sc", "share": 50}, "added_cations_1e14_per_cm2": {"Sc": 3.63, "W": 3.63}, "method": "Learned potentials made this structure. NEP89 quenched the two films, and PET-MAD relaxed them, and then, with every mass set to 25 u, melted the middle of the stack at 5000 K, held it at 3200 K for 4.5 ps, cooled it to 1400 K in 9 ps and then to 100 K, and relaxed it. r²SCAN at 500 eV (PAW, Γ point, dipole correction) then relaxed it for up to 12 steps, towards 0.12 eV/Å. Atoms tagged 0 stayed where the potentials put them, and those tagged 2 moved as one body. The undoped stacks' and crystalline oxides' values were calculated beforehand in the DFT code, with the same PAW files. A threshold shift is the vacuum step of a blank, which is the same stack with a layer of HfO₂, less this stack's.", "check_against_measurements": "This method missed its check: for six elements, differences between mean shifts were 0.32 V off, where 0.25 was allowed and predicting no change gives 0.44. That supports a large change's direction, and not its size. The other quantities are unchecked. Measured with Sc alone, in other stacks: −0.05 V for a whole film of its oxide, with fixed charge taken out (Adachi et al., ECS Transactions 11(4), 157, 2007). No measured shift was compared for W.", "limits": "There is no silicon channel, gate metal or fixed charge, and the layer was put at the interface by hand. The potentials have no explicit long-range electrostatics. PET-MAD's energies favour large dipoles more than r²SCAN's do, so it probably exaggerates differences between layers. The slab's free faces can set its gap. The melt's height is fixed by an assumed volume for each oxide, which the added thickness mostly repeats.", "note": "This is one small glass. Its step scatters from glass to glass by 0.6 to 1.2 V, depending on the layer, so only the mean of many is a prediction. A state's shares are as the DFT code divides it among the atoms, and another division would give other shares.", "zero_of_the_shifts": "The blank only adds HfO₂ to HfO₂, which should shift nothing, yet its vacuum step lies 0.26 ± 0.05 V from that of the stack with no layer, for an unknown cause. So the zero of these shifts is unsure by about that much, and those from the blank were mostly more negative than the measured ones. This layer's mean shift is negative from the blank and positive from the stack with no layer, so the calculation doesn't show which way it moves a threshold.", "threshold_shift_of_all_cells_V": {"mean": -0.121, "standard_error": 0.074, "cells": 128, "mean_from_the_stack_with_no_layer": 0.144}, "r2SCAN": {"vacuum_step_hafnia_less_silica_eV": -0.468, "slab_gap_eV": 3.131, "highest_filled_state_shares": {"Si": 0.0, "O": 0.93, "Hf": 0.04, "W": 0.0, "Sc": 0.03}, "lowest_empty_state_shares": {"Si": 0.02, "O": 0.36, "Hf": 0.0, "W": 0.51, "Sc": 0.11}, "threshold_shift_V": -1.445, "largest_force_left_eV_per_angstrom": 0.101, "dopants": {"Sc": {"effective_coordination_number": 4.85, "oxygen_bond_angstrom": 2.072, "share_of_its_oxygens_on_Si": 0.47, "share_of_its_oxygens_on_Hf": 0.29}, "W": {"effective_coordination_number": 4.15, "oxygen_bond_angstrom": 1.802, "share_of_its_oxygens_on_Si": 0.39, "share_of_its_oxygens_on_Hf": 0.11}}, "Si_O_Si_bridges": 40, "oxygens_on_one_Si": 16, "O_O_bonds": 0}, "structure_from_the_learned_potentials": {"cell_angstrom": [10.5, 10.5, 30.0], "elements": "Si Si O O O O Si Si O Si Si Si O O Si O O O O O Si Si Si O Si Si O O Si Si O Si O O O O O Si Si O O O O O O O O O O O Si O Si O O O Si O O O Si O O O O O O O O Si Si O O O O O O O O Hf Hf O Hf Hf O O Hf O O Hf Hf O O O Hf O O O O O O O Hf O O Hf Hf Hf Hf O O Hf Hf O O O Hf Hf O O O O O O Hf O O Hf Hf O O O O Hf O O Hf O O O Hf O Hf O W O O O O O O O O Sc W W O O O W Sc O O O O Sc Sc O O O", "tags": "01010001011101111101010101100000111011110001101110110101101000011001101012222211222222211221121212121111111222211221222111212212121221111122111111111111111111111111111111", "positions_angstrom": [[0.085, 1.847, 6.413], [1.328, 8.513, 9.521], [5.733, 1.923, 9.076], [1.417, 4.852, 10.544], [9.48, 2.924, 5.782], [9.494, 8.159, 6.353], [8.336, 3.964, 6.409], [6.683, 4.355, 13.512], [6.788, 7.422, 6.124], [2.341, 3.547, 10.911], [6.869, 1.21, 9.956], [1.891, 8.136, 17.643], [6.843, 3.628, 5.834], [5.191, 4.736, 12.988], [5.095, 0.529, 12.186], [2.815, 3.778, 12.449], [9.589, 5.8, 11.579], [8.299, 10.064, 12.362], [8.656, 5.58, 6.305], [0.318, 8.159, 14.08], [0.212, 9.227, 6.704], [0.642, 6.113, 11.286], [4.4, 2.756, 8.681], [0.434, 10.482, 15.704], [8.275, 7.118, 6.785], [6.929, 7.096, 9.624], [1.996, 9.804, 10.236], [4.267, 8.167, 5.342], [3.259, 9.254, 6.092], [3.869, 7.798, 8.46], [1.657, 8.867, 5.981], [5.261, 3.991, 6.096], [5.324, 7.648, 9.469], [8.37, 1.576, 9.522], [7.693, 4.201, 12.264], [4.216, 2.88, 5.47], [3.069, 5.693, 14.402], [7.184, 9.367, 11.388], [8.459, 4.826, 10.963], [3.635, 3.437, 9.927], [1.594, 2.156, 5.864], [10.28, 0.24, 6.217], [2.362, 7.375, 8.888], [5.235, 1.02, 13.693], [6.431, 8.082, 16.041], [8.092, 7.309, 8.406], [9.413, 3.739, 10.181], [1.616, 2.077, 10.78], [6.329, 1.493, 11.525], [3.715, 9.208, 7.663], [9.438, 0.126, 16.229], [7.489, 7.856, 10.962], [5.203, 6.975, 6.021], [7.274, 5.533, 10.065], [8.313, 3.641, 7.99], [1.119, 0.171, 12.527], [2.043, 0.561, 11.292], [0.012, 2.103, 8.015], [1.892, 7.426, 16.202], [4.516, 6.73, 7.461], [3.172, 1.799, 6.141], [5.078, 5.465, 5.396], [3.427, 1.845, 7.752], [1.279, 2.631, 15.617], [0.51, 7.55, 10.513], [3.462, 0.288, 5.585], [4.916, 3.97, 7.708], [5.722, 9.53, 12.132], [6.93, 10.1, 9.936], [9.313, 2.744, 8.883], [3.713, 4.446, 13.613], [0.502, 9.185, 8.323], [8.242, 0.736, 19.176], [4.317, 4.214, 22.845], [1.84, 2.459, 24.603], [4.649, 5.964, 24.657], [9.899, 2.457, 24.657], [1.841, 5.961, 24.604], [6.428, 0.871, 15.799], [9.234, 5.746, 19.156], [3.206, 9.461, 23.13], [7.089, 9.462, 24.601], [5.794, 7.71, 24.231], [0.543, 4.206, 24.232], [4.317, 0.712, 22.846], [1.789, 7.712, 22.644], [0.542, 7.708, 24.231], [5.243, 5.716, 16.906], [8.111, 4.027, 19.036], [0.545, 0.707, 24.233], [8.457, 9.46, 23.13], [8.523, 10.302, 14.924], [5.485, 7.624, 18.972], [9.569, 0.708, 22.845], [4.058, 2.686, 19.192], [7.04, 7.707, 22.644], [3.739, 0.69, 19.723], [1.84, 9.459, 24.603], [9.474, 1.96, 13.799], [7.091, 5.963, 24.604], [8.219, 2.471, 21.029], [2.966, 9.208, 20.925], [6.779, 4.104, 20.567], [5.856, 10.353, 18.522], [5.697, 2.301, 20.511], [1.536, 7.715, 20.574], [1.506, 4.248, 20.429], [3.206, 5.963, 23.13], [5.792, 0.71, 24.232], [4.648, 9.46, 24.657], [7.087, 2.459, 24.602], [4.261, 9.314, 19.324], [9.479, 9.513, 19.357], [9.9, 5.958, 24.655], [1.789, 4.21, 22.647], [8.198, 5.825, 20.916], [8.456, 2.457, 23.131], [8.457, 5.958, 23.13], [4.646, 2.464, 24.658], [8.202, 9.466, 21.011], [2.909, 2.665, 20.99], [2.91, 4.454, 19.012], [9.567, 4.206, 22.846], [0.486, 9.494, 20.711], [3.207, 2.462, 23.13], [7.039, 0.71, 22.646], [0.426, 2.414, 20.725], [5.792, 4.212, 24.233], [9.458, 2.413, 19.36], [7.037, 4.212, 22.647], [5.694, 5.962, 20.899], [1.789, 0.712, 22.645], [9.568, 7.709, 22.843], [6.858, 7.674, 20.561], [0.35, 6.065, 20.467], [2.872, 7.447, 18.817], [6.748, 0.589, 20.533], [5.401, 4.282, 19.091], [4.318, 7.712, 22.843], [9.899, 9.458, 24.657], [1.738, 0.834, 20.348], [2.932, 6.046, 20.994], [4.326, 5.928, 19.401], [5.665, 9.37, 20.868], [10.066, 2.814, 15.281], [3.996, 3.295, 14.736], [8.102, 6.02, 17.254], [4.833, 2.489, 17.208], [7.034, 5.612, 14.545], [6.763, 3.007, 14.404], [1.466, 6.384, 12.635], [0.499, 8.06, 18.493], [8.423, 7.709, 19.216], [1.831, 0.912, 16.972], [1.916, 7.285, 14.256], [6.706, 6.328, 16.212], [9.67, 4.478, 15.257], [2.613, 9.6, 17.712], [8.841, 9.608, 17.306], [4.842, 1.873, 15.549], [10.14, 9.954, 13.518], [3.513, 0.755, 15.742], [3.654, 0.717, 11.557], [3.026, 8.472, 13.79], [2.226, 2.033, 18.479], [6.824, 9.815, 16.967], [7.403, 1.127, 13.82], [0.068, 4.154, 18.871], [9.241, 1.78, 16.663], [0.243, 0.639, 18.751]]}, "structure_after_r2SCAN": {"cell_angstrom": [10.5, 10.5, 30.0], "elements": "Si Si O O O O Si Si O Si Si Si O O Si O O O O O Si Si Si O Si Si O O Si Si O Si O O O O O Si Si O O O O O O O O O O O Si O Si O O O Si O O O Si O O O O O O O O Si Si O O O O O O O O Hf Hf O Hf Hf O O Hf O O Hf Hf O O O Hf O O O O O O O Hf O O Hf Hf Hf Hf O O Hf Hf O O O Hf Hf O O O O O O Hf O O Hf Hf O O O O Hf O O Hf O O O Hf O Hf O W O O O O O O O O Sc W W O O O W Sc O O O O Sc Sc O O O", "tags": "01010001011101111101010101100000111011110001101110110101101000011001101012222211222222211221121212121111111222211221222111212212121221111122111111111111111111111111111111", "positions_angstrom": [[0.085, 1.847, 6.413], [1.297, 8.474, 9.521], [5.733, 1.923, 9.076], [1.384, 4.78, 10.5], [9.48, 2.924, 5.782], [9.494, 8.159, 6.353], [8.336, 3.964, 6.409], [6.67, 4.221, 13.478], [6.788, 7.422, 6.124], [2.305, 3.479, 10.885], [6.864, 1.192, 9.95], [1.935, 7.813, 17.624], [6.843, 3.628, 5.834], [5.172, 4.602, 12.979], [5.082, 0.45, 12.156], [2.77, 3.676, 12.423], [9.59, 5.735, 11.626], [8.253, 10.008, 12.388], [8.656, 5.58, 6.305], [0.349, 8.041, 14.018], [0.212, 9.227, 6.704], [0.632, 6.05, 11.251], [4.4, 2.756, 8.681], [0.467, 10.278, 15.642], [8.275, 7.118, 6.785], [6.936, 7.072, 9.621], [1.972, 9.731, 10.278], [4.267, 8.167, 5.342], [3.259, 9.254, 6.092], [3.869, 7.798, 8.46], [1.657, 8.867, 5.981], [5.261, 3.991, 6.096], [5.332, 7.632, 9.462], [8.36, 1.586, 9.519], [7.67, 4.095, 12.215], [4.216, 2.88, 5.47], [3.042, 5.54, 14.365], [7.178, 9.334, 11.357], [8.454, 4.788, 10.969], [3.616, 3.408, 9.921], [1.594, 2.156, 5.864], [10.28, 0.24, 6.217], [2.362, 7.375, 8.888], [5.26, 0.843, 13.682], [6.518, 7.86, 16.067], [8.092, 7.309, 8.406], [9.427, 3.731, 10.171], [1.588, 2.006, 10.736], [6.292, 1.432, 11.502], [3.715, 9.208, 7.663], [9.503, -0.122, 16.256], [7.515, 7.828, 10.946], [5.203, 6.975, 6.021], [7.284, 5.511, 10.062], [8.313, 3.641, 7.99], [1.101, 0.131, 12.541], [2.021, 0.512, 11.303], [0.012, 2.103, 8.015], [1.868, 7.181, 16.148], [4.516, 6.73, 7.461], [3.172, 1.799, 6.141], [5.078, 5.465, 5.396], [3.427, 1.845, 7.752], [1.356, 2.391, 15.656], [0.45, 7.464, 10.439], [3.462, 0.288, 5.585], [4.916, 3.97, 7.708], [5.677, 9.449, 12.012], [6.979, 10.083, 9.901], [9.313, 2.744, 8.883], [3.696, 4.29, 13.594], [0.502, 9.185, 8.323], [8.298, 0.376, 19.129], [4.379, 3.845, 22.809], [1.903, 2.09, 24.567], [4.712, 5.595, 24.621], [9.961, 2.088, 24.622], [1.903, 5.592, 24.568], [6.45, 0.739, 15.779], [9.303, 5.394, 19.123], [3.269, 9.092, 23.094], [7.152, 9.093, 24.566], [5.857, 7.341, 24.196], [0.605, 3.837, 24.197], [4.379, 0.343, 22.81], [1.851, 7.342, 22.608], [0.604, 7.338, 24.195], [5.353, 5.421, 16.838], [8.175, 3.676, 18.981], [0.607, 0.338, 24.197], [8.52, 9.091, 23.094], [8.527, 10.118, 14.977], [5.545, 7.267, 18.953], [9.631, 0.339, 22.809], [4.124, 2.338, 19.183], [7.102, 7.338, 22.608], [3.788, 0.331, 19.701], [1.903, 9.09, 24.567], [9.498, 1.779, 13.884], [7.153, 5.593, 24.568], [8.283, 2.113, 20.982], [3.054, 8.812, 20.882], [6.852, 3.748, 20.53], [5.892, 10.045, 18.46], [5.762, 1.941, 20.478], [1.605, 7.354, 20.545], [1.564, 3.887, 20.398], [3.268, 5.594, 23.094], [5.854, 0.341, 24.196], [4.711, 9.091, 24.621], [7.149, 2.09, 24.566], [4.334, 8.97, 19.275], [9.545, 9.154, 19.327], [9.962, 5.589, 24.619], [1.852, 3.841, 22.611], [8.266, 5.457, 20.875], [8.518, 2.088, 23.095], [8.519, 5.589, 23.094], [4.709, 2.094, 24.622], [8.267, 9.115, 20.977], [2.965, 2.306, 20.961], [2.974, 4.102, 19.0], [9.629, 3.837, 22.81], [0.555, 9.143, 20.677], [3.269, 2.093, 23.094], [7.101, 0.34, 22.61], [0.484, 2.044, 20.67], [5.854, 3.842, 24.198], [9.516, 2.061, 19.305], [7.099, 3.842, 22.611], [5.765, 5.609, 20.878], [1.852, 0.343, 22.609], [9.63, 7.34, 22.807], [6.92, 7.321, 20.528], [0.419, 5.71, 20.428], [2.928, 7.082, 18.744], [6.819, 0.239, 20.505], [5.466, 3.936, 19.072], [4.38, 7.343, 22.807], [9.961, 9.088, 24.621], [1.797, 0.473, 20.321], [2.992, 5.693, 20.964], [4.393, 5.575, 19.391], [5.735, 9.028, 20.814], [10.142, 2.589, 15.374], [3.947, 3.1, 14.682], [8.182, 5.73, 17.224], [4.833, 2.294, 17.165], [7.112, 5.464, 14.48], [6.732, 2.872, 14.365], [1.542, 6.343, 12.533], [0.55, 7.72, 18.473], [8.494, 7.357, 19.201], [1.889, 0.597, 16.976], [1.943, 7.156, 14.216], [6.799, 6.098, 16.187], [9.761, 4.254, 15.392], [2.651, 9.278, 17.689], [8.926, 9.3, 17.275], [4.83, 1.698, 15.508], [10.149, 9.851, 13.534], [3.545, 0.529, 15.698], [3.627, 0.683, 11.569], [3.084, 8.345, 13.84], [2.285, 1.698, 18.469], [6.907, 9.644, 16.901], [7.425, 0.987, 13.877], [0.137, 3.797, 18.836], [9.319, 1.525, 16.746], [0.319, 0.275, 18.692]]}, "run_times": ["melt and quench of 2 cells with the learned potential PET-MAD, 64 runs (170 atoms): 4,254 to 5,451 s each on 4 vCPUs (AMD EPYC).", "r²SCAN relaxation, 128 runs (170 atoms): 150 to 1,060 s each on 16 vCPUs (AMD EPYC, Intel Xeon).", "HSE06 single point, 4 runs (170 atoms): 448 to 1,343 s each on 16 vCPUs (AMD EPYC, Intel Xeon)."]}